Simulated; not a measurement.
{"formula": "TiAg2Zn4", "space_group": "Cmmm", "property": "plasma frequency and Fermi velocity", "method": {"name": "r²SCAN", "program": "The DFT code and BoltzTraP2 26.3.1", "known_error": "In our tests on 28 metals, its plasma frequencies missed the measured ones by 13% in the median and were mostly too high, most of all in the magnets Fe and FeSn, at 1.7 and 2.6 times the measured."}, "notes": ["BoltzTraP2 interpolated the bands from 356 irreducible k-points. The sums over the Fermi surface are at 300 K, without spin–orbit coupling. The plasma frequency is Drude's, unscreened. All electrons are taken to have one mean free path λ, which isn't calculated. Correlations that make electrons heavier are left out.", "These are the figures of the magnetic order that is given, and can change much with that order.", "The remaining notes are on the crystal's structure and ground state.", "r²SCAN can give a metal moments that are too large, or that the real one lacks, and can choose the wrong order."], "caution": "The crystal's structure or ground state is in some doubt; see the notes after the results.", "values": {"plasma_frequency_eV": 5.0, "rms_fermi_velocity_1e5_m_per_s": 6.63, "resistivity_times_mean_free_path_1e-16_ohm_m2": 14.0, "lowest_plasma_frequency_eV": 4.8, "highest_plasma_frequency_eV": 5.23, "resistivity_times_mean_free_path_along_best_axis_1e-16_ohm_m2": 12.7, "resistivity_times_mean_free_path_along_worst_axis_1e-16_ohm_m2": 15.5, "spin_polarisation_of_current_percent": -11}, "structure": {"cell": {"a": 2.855, "b": 27.105, "c": 2.811}, "sites": [["Ti", "2a", 0, 0, 0], ["Ag", "4j", 0, 0.2953, 0.5], ["Zn", "4i", 0, 0.1348, 0], ["Zn", "4j", 0, 0.429, 0.5]], "relaxed_in": "r²SCAN", "starting_structure": "a calculated one from the Alexandria database"}, "ground_state": {"method": "r²SCAN", "program": "dft", "energy_above_hull_meV_per_atom": 81, "magnetic_order": "ferromagnetic", "kind_of_order_is_decided_in_this_method": false}, "notes_on_the_results": {"notes": ["The plasma frequency is 5.23 eV along a, 4.97 along b and 4.80 along c, with a root mean square of 5.00.", "The resistivity times λ is 12.7 × 10⁻¹⁶ Ω m² along a, 14.2 along c and 15.5 along b, with a harmonic mean of 14.0.", "The mean plasma frequency is 3.34 eV for the majority spin and 3.72 eV for the minority spin, which add in squares. In these sums the two spins have 0.19 and 0.14 states per eV and atom, with root-mean-square velocities of 5.86 and 7.54 × 10⁵ m/s. With one relaxation time, the current's spin polarisation is 11%, in favour of the minority spin.", "The remaining notes are on the crystal's structure and ground state.", "The magnetic order is undecided, since the lowest states are too close to rank with confidence."]}, "run_times": {"this_property": ["r²SCAN single point with band energies, 3 runs (7 atoms, 1,280 k-points, spin-polarised): from 15 s (bands at 143 k-points) to 23 s (bands at 320 k-points) on 16 vCPUs (AMD EPYC), summing to 61 s.", "BoltzTraP2, band interpolation and Boltzmann transport, 2 runs (7 atoms, 12 bands): 22 s (143 irreducible k-points) and 24 s (356 irreducible k-points) on 4 vCPUs (Intel Xeon).", "Together these used 19 vCPU-minutes."]}}